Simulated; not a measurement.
{"material": "amorphous Hf₀.₆Ga₀.₄O₁.₃₁N₀.₃₃ on SiGe₃", "family": "amorphous insulators on silicon, germanium and other cubic channels", "design": {"channel": "SiGe3", "host": "Hf", "guest": "Ga", "share": 0.4, "nitrogen": 0.2}, "what": "one cell of amorphous Hf₀.₆Ga₀.₄O₁.₃₁N₀.₃₃", "formula": "Ga17Hf25N13O56", "method": "Quenched from the melt with the learned potential PET-MAD, which also gave the vibrations, and relaxed with its cell in r²SCAN (our DFT code). The gap with vibrations is from one snapshot, so its difference from the gap at rest is noisy. A gap is at Γ. It passes over one filled level for every 20 anions, and up to as many empty ones that are spread over fewer than ten atoms. The optical permittivity is from r²SCAN in VASP.", "check_against_measurements": {"summary": "This method failed its check, against internal photoemission from one group on 12 channels and photoemission from seven groups on silicon. Between channels, a change in the insulator's conduction edge over the channel's valence edge was 0.68 eV off (root mean square), where 0.5 was allowed and predicting no change gives 0.70. A change of insulator was 0.69 eV off for electrons, against 0.64, and 0.87 for holes, against 0.92. Without silica, both were about twice as far off as predicting no change. Against internal photoemission, the conduction edges of insulators other than silica lay 0.5 eV too low on silicon, on average, and 0.5 eV too high on germanium. Barriers for holes were 0.7 eV too high on average, and Al₂O₃'s and HfO₂'s on silicon 0.9 to 2.3 eV too high. Nine of the alloy channels weren't compared, SiGe among them. The channel's gap, which the barrier for electrons subtracts, is unchecked, as are the density, the permittivity and the bonds.", "properties": {}}, "caveats": ["By our own rule, a cell is partly crystallised if its cations' strongest Bragg peak is over half a perfect crystal's. Glassy ones have 0.15 to 0.4 of it, and some lie between.", "The hybrid's gaps of these glasses can miss those of real films by about 2 eV either way. Silica's is 9.9 eV against a measured 8.9 (Afanas'ev and Stesmans, 2000)."], "quench_ps": 14.4, "partly_crystallised": false, "density_g_cm3": 7.792, "optical_permittivity_zz": 4.389, "gap_ev": {"r2scan": 3.451, "hse06": 4.388, "dielectric_dependent_pbe0": 4.933, "dielectric_dependent_pbe0_with_vibrations": 4.708}, "cations": {"Ga": {"anions_around": 4.118, "median_bond_angstrom": 1.913}, "Hf": {"anions_around": 6.2, "median_bond_angstrom": 2.121}}, "largest_force_left_ev_angstrom": 0.028, "structure_from_learned_potential": {"lattice_angstrom": [[11.264, 0.0, 0.0], [0.0, 11.264, 0.0], [0.0, 0.0, 11.264]], "sites_fractional": [["O", 0.5203, 0.6701, 0.3731], ["Ga", 0.5948, 0.9648, 0.6494], ["O", 0.9291, 0.1435, 0.2997], ["N", 0.9199, 0.8798, 0.8518], ["Ga", 0.4187, 0.131, 0.2176], ["O", 0.7309, 0.6901, 0.9204], ["Ga", 0.9066, 0.5014, 0.2427], ["O", 0.168, 0.9199, 0.9822], ["O", 0.1535, 0.3622, 0.9361], ["Hf", 0.9537, 0.5512, 0.578], ["O", 0.1777, 0.5535, 0.0393], ["Hf", 0.4578, 0.2838, 0.9899], ["O", 0.7933, 0.9555, 0.2707], ["Hf", 0.0794, 0.1331, 0.6258], ["O", 0.3513, 0.7094, 0.0244], ["O", 0.5126, 0.1114, 0.9358], ["O", 0.3685, 0.9565, 0.8267], ["Hf", 0.1689, 0.7359, 0.0184], ["Ga", 0.0526, 0.506, 0.9234], ["O", 0.2358, 0.3343, 0.3255], ["O", 0.4849, 0.8566, 0.6073], ["Ga", 0.5838, 0.6972, 0.0011], ["Ga", 0.7667, 0.4192, 0.0049], ["O", 0.0486, 0.5333, 0.7406], ["Hf", 0.8968, 0.8119, 0.3008], ["O", 0.7801, 0.5998, 0.6121], ["N", 0.5679, 0.6619, 0.1548], ["O", 0.6928, 0.7873, 0.7152], ["Ga", 0.3647, 0.8041, 0.522], ["Hf", 0.8192, 0.0609, 0.4353], ["O", 0.7727, 0.9884, 0.0152], ["O", 0.0693, 0.5198, 0.2465], ["Hf", 0.4796, 0.5298, 0.4786], ["N", 0.758, 0.4372, 0.1786], ["O", 0.7103, 0.9566, 0.5362], ["Hf", 0.1705, 0.6189, 0.3422], ["O", 0.2856, 0.1756, 0.9011], ["Hf", 0.6791, 0.6133, 0.283], ["N", 0.2237, 0.8028, 0.6119], ["Hf", 0.1753, 0.9121, 0.2995], ["O", 0.8191, 0.1842, 0.8312], ["Hf", 0.215, 0.6081, 0.6656], ["Hf", 0.7947, 0.7893, 0.5662], ["N", 0.2692, 0.1798, 0.6496], ["O", 0.6919, 0.3296, 0.649], ["O", 0.5202, 0.6048, 0.878], ["N", 0.9672, 0.7408, 0.6298], ["Hf", 0.2349, 0.331, 0.7774], ["Hf", 0.6964, 0.1361, 0.9411], ["O", 0.6436, 0.4806, 0.4046], ["O", 0.011, 0.9112, 0.1974], ["O", 0.1795, 0.0822, 0.2338], ["O", 0.5444, 0.5329, 0.6458], ["Hf", 0.7444, 0.8664, 0.8788], ["Hf", 0.4042, 0.126, 0.7547], ["O", 0.3188, 0.2407, 0.1187], ["O", 0.2005, 0.7529, 0.1965], ["N", 0.0282, 0.1076, 0.0163], ["O", 0.5432, 0.2289, 0.1651], ["O", 0.078, 0.3135, 0.1549], ["N", 0.3692, 0.9938, 0.1238], ["O", 0.7827, 0.1905, 0.1063], ["Hf", 0.8636, 0.3354, 0.7678], ["Ga", 0.9982, 0.7443, 0.7988], ["O", 0.0078, 0.6646, 0.9465], ["O", 0.8531, 0.6599, 0.2134], ["Ga", 0.4492, 0.9562, 0.9814], ["Hf", 0.6659, 0.6077, 0.7622], ["Hf", 0.2232, 0.0871, 0.0462], ["N", 0.4351, 0.3077, 0.7993], ["O", 0.3285, 0.8219, 0.3607], ["O", 0.8845, 0.4849, 0.4084], ["O", 0.0522, 0.2615, 0.7452], ["O", 0.9109, 0.8979, 0.4648], ["O", 0.9051, 0.3802, 0.5998], ["Ga", 0.0734, 0.8423, 0.5383], ["Hf", 0.2405, 0.419, 0.1541], ["Ga", 0.5393, 0.1969, 0.4645], ["Hf", 0.4041, 0.7035, 0.2253], ["O", 0.9109, 0.1237, 0.5666], ["N", 0.4663, 0.3442, 0.5133], ["O", 0.1308, 0.9824, 0.4589], ["O", 0.179, 0.7393, 0.8232], ["N", 0.6994, 0.2166, 0.3932], ["O", 0.2874, 0.5191, 0.8053], ["O", 0.7495, 0.4686, 0.8321], ["O", 0.5242, 0.1155, 0.616], ["O", 0.1157, 0.5744, 0.5069], ["O", 0.1149, 0.9997, 0.7492], ["Ga", 0.0291, 0.9898, 0.8947], ["Ga", 0.2383, 0.8836, 0.7571], ["Ga", 0.5304, 0.364, 0.676], ["Hf", 0.2879, 0.2892, 0.4976], ["N", 0.3241, 0.5507, 0.2708], ["O", 0.389, 0.4421, 0.0388], ["O", 0.2438, 0.417, 0.6133], ["O", 0.0681, 0.7699, 0.3768], ["N", 0.9236, 0.3922, 0.9454], ["O", 0.7588, 0.7312, 0.4027], ["Ga", 0.6938, 0.2752, 0.2211], ["Ga", 0.3704, 0.5685, 0.9357], ["O", 0.1082, 0.2349, 0.479], ["O", 0.4073, 0.1433, 0.3793], ["Ga", 0.0229, 0.2724, 0.0001], ["Hf", 0.7571, 0.3706, 0.4882], ["Hf", 0.093, 0.2173, 0.304], ["Hf", 0.8896, 0.0478, 0.1424], ["O", 0.3438, 0.6289, 0.5344], ["O", 0.662, 0.0068, 0.7964], ["O", 0.5708, 0.8558, 0.9648], ["O", 0.6376, 0.3135, 0.9681]]}, "structure_after_r2scan": {"lattice_angstrom": [[11.369, -0.029, -0.324], [-0.029, 11.441, 0.015], [-0.324, 0.015, 11.029]], "sites_fractional": [["O", 0.5247, 0.6741, 0.3805], ["Ga", 0.5964, 0.9727, 0.6381], ["O", 0.9361, 0.1401, 0.3], ["N", 0.9145, 0.879, 0.8413], ["Ga", 0.4225, 0.1301, 0.2186], ["O", 0.7316, 0.696, 0.922], ["Ga", 0.9053, 0.5049, 0.2438], ["O", 0.1633, 0.9145, 0.9861], ["O", 0.1589, 0.3617, 0.9429], ["Hf", 0.9498, 0.5519, 0.5804], ["O", 0.174, 0.551, 0.0464], ["Hf", 0.459, 0.281, 0.9932], ["O", 0.7974, 0.9554, 0.2647], ["Hf", 0.0826, 0.1346, 0.6272], ["O", 0.3486, 0.7023, 0.0311], ["O", 0.5169, 0.111, 0.9382], ["O", 0.3618, 0.9625, 0.8344], ["Hf", 0.1687, 0.7301, 0.0195], ["Ga", 0.0513, 0.5035, 0.9228], ["O", 0.2371, 0.3321, 0.3242], ["O", 0.4702, 0.8795, 0.6163], ["Ga", 0.5926, 0.7011, 0.0057], ["Ga", 0.7674, 0.4175, 0.004], ["O", 0.0542, 0.5275, 0.742], ["Hf", 0.8976, 0.812, 0.3011], ["O", 0.7813, 0.6051, 0.6209], ["N", 0.5666, 0.663, 0.1594], ["O", 0.6861, 0.7892, 0.7084], ["Ga", 0.3623, 0.8032, 0.526], ["Hf", 0.8202, 0.0616, 0.4305], ["O", 0.7792, 0.99, 0.0091], ["O", 0.0657, 0.5201, 0.2566], ["Hf", 0.4616, 0.5285, 0.4569], ["N", 0.7603, 0.4351, 0.1778], ["O", 0.7113, 0.9586, 0.5302], ["Hf", 0.1754, 0.6175, 0.3499], ["O", 0.2949, 0.1804, 0.9013], ["Hf", 0.6815, 0.6119, 0.2912], ["N", 0.2261, 0.7967, 0.6146], ["Hf", 0.1759, 0.9091, 0.2993], ["O", 0.814, 0.1885, 0.8274], ["Hf", 0.2137, 0.6061, 0.6668], ["Hf", 0.798, 0.7934, 0.5707], ["N", 0.2697, 0.1775, 0.6506], ["O", 0.6858, 0.3381, 0.6475], ["O", 0.5208, 0.611, 0.8799], ["N", 0.9716, 0.7375, 0.6268], ["Hf", 0.2379, 0.3298, 0.7818], ["Hf", 0.6976, 0.1369, 0.9379], ["O", 0.6289, 0.4768, 0.3971], ["O", 0.0088, 0.9068, 0.1957], ["O", 0.1826, 0.075, 0.2278], ["O", 0.5357, 0.5381, 0.6411], ["Hf", 0.742, 0.8681, 0.8759], ["Hf", 0.4102, 0.1249, 0.7529], ["O", 0.3187, 0.2376, 0.1209], ["O", 0.2005, 0.7463, 0.2016], ["N", 0.0312, 0.1068, 0.0103], ["O", 0.5443, 0.2293, 0.167], ["O", 0.0781, 0.3132, 0.1514], ["N", 0.3762, 0.9955, 0.1223], ["O", 0.7832, 0.1852, 0.1093], ["Hf", 0.8466, 0.3405, 0.7662], ["Ga", 0.9967, 0.7464, 0.7983], ["O", 0.0063, 0.662, 0.9443], ["O", 0.8483, 0.6604, 0.2158], ["Ga", 0.4572, 0.9584, 0.9849], ["Hf", 0.6598, 0.6124, 0.7582], ["Hf", 0.2288, 0.0808, 0.04], ["N", 0.4377, 0.3074, 0.798], ["O", 0.334, 0.8261, 0.3605], ["O", 0.8671, 0.4962, 0.4093], ["O", 0.0619, 0.2573, 0.7482], ["O", 0.914, 0.8998, 0.4682], ["O", 0.8989, 0.3817, 0.6017], ["Ga", 0.0749, 0.841, 0.5391], ["Hf", 0.2414, 0.411, 0.1505], ["Ga", 0.5404, 0.2035, 0.4637], ["Hf", 0.4051, 0.7044, 0.2286], ["O", 0.9132, 0.124, 0.5657], ["N", 0.4649, 0.3459, 0.5084], ["O", 0.1354, 0.9761, 0.4569], ["O", 0.1765, 0.7384, 0.825], ["N", 0.7002, 0.2183, 0.3933], ["O", 0.2889, 0.5183, 0.8101], ["O", 0.739, 0.4723, 0.836], ["O", 0.5285, 0.1235, 0.6159], ["O", 0.107, 0.571, 0.5095], ["O", 0.1122, 0.9925, 0.7441], ["Ga", 0.0256, 0.9871, 0.8897], ["Ga", 0.2375, 0.8811, 0.7605], ["Ga", 0.5242, 0.3738, 0.6753], ["Hf", 0.2883, 0.2875, 0.5011], ["N", 0.3324, 0.5489, 0.2838], ["O", 0.3917, 0.4378, 0.0423], ["O", 0.2484, 0.4152, 0.6125], ["O", 0.0697, 0.766, 0.3773], ["N", 0.9235, 0.3916, 0.9428], ["O", 0.7616, 0.7366, 0.4043], ["Ga", 0.6979, 0.2747, 0.2177], ["Ga", 0.3803, 0.5671, 0.9414], ["O", 0.1108, 0.2293, 0.4743], ["O", 0.4097, 0.1406, 0.3804], ["Ga", 0.026, 0.2695, 0.9893], ["Hf", 0.7487, 0.3745, 0.485], ["Hf", 0.0997, 0.2103, 0.2965], ["Hf", 0.8959, 0.0462, 0.1408], ["O", 0.3323, 0.6289, 0.5245], ["O", 0.6579, 0.0082, 0.7942], ["O", 0.5754, 0.8578, 0.9692], ["O", 0.6391, 0.3093, 0.9684]]}, "run_times": ["r²SCAN and HSE06 on the channel's crystal in our DFT code (8 atoms): 227 s on 16 vCPUs (AMD EPYC).", "melt, quench and vibrations of the glass with PET-MAD, 6 runs (111 atoms): 2,566 to 2,817 s each on 4 vCPUs (AMD EPYC).", "r²SCAN relaxation of the glass in our DFT code, 6 runs (111 atoms): 269 to 563 s each on 16 vCPUs (Intel Xeon).", "levels of the glass in our DFT code, once with HSE06 and twice with dielectric-dependent PBE0, 6 runs (111 atoms): 562 to 1,971 s each on 16 vCPUs (AMD EPYC, Intel Xeon).", "melt and quench of the insulator on the channel with PET-MAD, 10 runs (234 atoms): 427 to 1,447 s each on 16 vCPUs (AMD EPYC, Intel Xeon).", "r²SCAN relaxation of the stack in our DFT code, 10 runs (234 atoms): 236 to 748 s each on 16 vCPUs (AMD EPYC, Intel Xeon)."]}